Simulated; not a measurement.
{"formula": "In2GeSe4", "space_group": "C2/m", "property": "a calculation that gave no result", "of": {"calculation": "band gap's change with temperature"}, "method": {"name": "the non-adiabatic theory of Allen, Heine and Cardona, with r²SCAN's electrons and harmonic phonons from displaced atoms in a supercell", "program": "VASP 6.6.1, and our DFT code for the ground state and the response to a field"}, "caution": "Some of these results are doubtful; see the notes after them.", "structure": {"cell": {"a": 14.169, "b": 3.993, "c": 6.787, "beta": 114.85}, "sites": [["In", "4i", 0.27, 0, 0.2872], ["Ge", "2a", 0, 0, 0], ["Se", "4i", 0.1206, 0, 0.4467], ["Se", "4i", 0.3637, 0, 0.0131]], "relaxed_in": "r²SCAN+rVV10", "starting_structure": "a calculated one from the Alexandria database"}, "ground_state": {"method": "r²SCAN+rVV10", "program": "our DFT code", "energy_above_hull_meV_per_atom": 64, "magnetic_order": "none"}, "notes_on_the_results": {"notes": ["In r²SCAN it has an imaginary phonon, of 4i meV, at Γ, so there are no harmonic vibrations to average over. So soft a mode depends on the functional and the meshes, and needn't mean that the crystal distorts.", "The vibrations are calculated without rVV10, in the cell that was relaxed with it, so this may come from the calculation and not from the crystal.", "The gap is narrower than any on which the supercell's one wave vector has been tested, so that may screen the vibrations wrongly.", "The remaining notes are on the crystal's structure and ground state.", "In r²SCAN+rVV10, a gap as narrow as this crystal's is often half the real one, or less."]}, "run_times": {"this_calculation": ["Our DFT code, r²SCAN single point (7 atoms, 240 k-points): 18 s on 4 vCPUs (AMD EPYC).", "Our DFT code, r²SCAN DFPT permittivity and Born charges with their ground state (7 atoms, 240 k-points, further k-points of its own for the field's response): 5.7 min on 4 vCPUs (Intel Xeon Platinum 8488C).", "The learned potential PET-OMAD, relaxation, and quasi-harmonic phonons in supercells (7-atom unit cell): 51 s on 4 vCPUs (AMD EPYC).", "Our DFT code, r²SCAN+rVV10 single point, 4 runs (7 atoms, 240 k-points): 18 to 19 s each on 4 vCPUs (AMD EPYC), summing to 73 s.", "Our DFT code, r²SCAN+rVV10 single point with band energies, 4 runs (7 atoms, 135 k-points, bands at 205 k-points): 10 to 12 s each on 16 vCPUs (AMD EPYC), summing to 42 s.", "The learned potential PET-MAD, relaxation, and quasi-harmonic phonons in supercells (7-atom unit cell): 54 s on 4 vCPUs (Intel Xeon).", "The learned potential PET-OMat, relaxation, and quasi-harmonic phonons in supercells (7-atom unit cell): 1.7 min on 4 vCPUs (Intel Xeon)."]}}